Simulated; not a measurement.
{"formula": "Mg3Pt2Zn", "space_group": "Pnma", "property": "plasma frequency and Fermi velocity", "method": {"name": "r²SCAN", "program": "The DFT code and BoltzTraP2 26.3.1", "known_error": "In our tests on 28 metals, its plasma frequencies missed the measured ones by 13% in the median and were mostly too high, most of all in the magnets Fe and FeSn, at 1.7 and 2.6 times the measured."}, "notes": ["BoltzTraP2 interpolated the bands from 1631 irreducible k-points. The sums over the Fermi surface are at 300 K, without spin–orbit coupling. The plasma frequency is Drude's, unscreened. All electrons are taken to have one mean free path λ, which isn't calculated. Correlations that make electrons heavier are left out."], "values": {"plasma_frequency_eV": 4.95, "rms_fermi_velocity_1e5_m_per_s": 7.34, "resistivity_times_mean_free_path_1e-16_ohm_m2": 15.5, "lowest_plasma_frequency_eV": 4.18, "highest_plasma_frequency_eV": 6.06, "resistivity_times_mean_free_path_along_best_axis_1e-16_ohm_m2": 10.9, "resistivity_times_mean_free_path_along_worst_axis_1e-16_ohm_m2": 21.6}, "structure": {"cell": {"a": 10.36, "b": 4.262, "c": 9.128}, "sites": [["Mg", "4c", 0.0289, 0.25, 0.1183], ["Mg", "4c", 0.2134, 0.25, 0.8469], ["Mg", "4c", 0.3446, 0.25, 0.1242], ["Pt", "4c", 0.3152, 0.25, 0.5591], ["Pt", "4c", 0.4889, 0.25, 0.8109], ["Zn", "4c", 0.1053, 0.25, 0.4279]], "relaxed_in": "r²SCAN", "starting_structure": "a calculated one from the Alexandria database"}, "ground_state": {"method": "r²SCAN", "program": "dft", "energy_above_hull_meV_per_atom": 29, "magnetic_order": "none"}, "notes_on_the_results": {"notes": ["The plasma frequency is 6.06 eV along b, 4.39 along a and 4.18 along c, with a root mean square of 4.95. On their own k-mesh, these sums have 0.29 states per eV and atom at the Fermi level.", "The resistivity times λ is 10.9 × 10⁻¹⁶ Ω m² along b, 18.0 along a and 21.6 along c, with a harmonic mean of 15.5."]}, "run_times": {"this_property": ["r²SCAN single point with band energies, 11 runs (24 atoms, 126 k-points): from 20 s (bands at 105 k-points) to 3.3 min (bands at 320 k-points) on 16 vCPUs, summing to 17 min.", "BoltzTraP2, band interpolation and Boltzmann transport, 5 runs (24 atoms): from 3 s (13 bands, 46 irreducible k-points) to 16 s (14 bands, 1,631 irreducible k-points) on 4 vCPUs (AMD EPYC), summing to 38 s.", "Together these used 4.6 vCPU-hours."]}}